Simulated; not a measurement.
{"formula": "La4Ni2Zn3", "space_group": "P2/m", "property": "orbital make-up of the electronic states", "method": {"name": "r²SCAN, with Löwdin's projections of the states", "program": "our DFT code", "known_error": "In our tests on 61 crystals, our DFT code and VASP agreed within 0.05 eV on a centre and 1 point on a share nine times in ten, but another choice of orbitals often changes a share by 10 to 60% of itself, and typically moves a centre by 0.1 eV, or by 0.3 for an early metal's d and 0.7 for a metal's p."}, "notes": ["Our DFT code projects the states on free atoms' orbitals, made orthogonal by Löwdin's method, and our own script averages over energy, so counts and shares are approximate.", "A shell's centre is the mean energy of the middle 80% of its filled states, over all its element's atoms, and its marks are the means around their 10% and 90% points. Its count includes its share of the bonds, so a formally empty shell has one too.", "In our tests against measurement (in arXiv:1505.05245 and arXiv:2007.11150), r²SCAN put the d states of Zn and Cd 1.6 to 3.2 eV too high.", "Energies are from the Fermi level, and states are counted down to −12 eV, or −17 for La 5d and Zn 3d. A shell may have gaps between its marks, so its centre is a mean and needn't be a level. Weight in a distant band can pull a mark far out, and the centre too.", "Densities of states are of both spins, and are converged to about 5%, except beside narrow peaks and in dips. Those at the Fermi level are averaged over about 0.1 eV, so beside a steep edge they take in its tail.", "The rest of the states lies in shells that aren't named, such as most elements' outer s, or in no orbital, as between the atoms. Most metals' empty p shells aren't projected on, so their neighbours' counts and shares take in part of that weight.", "The d shell of La is wide enough to take in part of the neighbours' states, so its weight in the filled states and at the Fermi level can be too high.", "The f shell of La is empty in the free atom, so its count is mixed in from other states, and its weight in the filled states and at the Fermi level depends much on the projection."], "structure": {"cell": {"a": 7.291, "b": 3.791, "c": 7.914, "beta": 105.66}, "sites": [["La", "2m", 0.0777, 0, 0.7128], ["La", "2m", 0.3855, 0, 0.2013], ["Ni", "2n", 0.3431, 0.5, 0.8864], ["Zn", "1b", 0, 0.5, 0], ["Zn", "2n", 0.3163, 0.5, 0.5247]], "relaxed_in": "r²SCAN", "starting_structure": "a guess, made by putting other elements into another crystal's structure, and relaxing or resizing it with learned potentials"}, "values": {"filled_shells": {"La 5d": {"electrons_per_atom": 2.6, "centre_eV": -1.84, "lower_mark_eV": -4.4, "upper_mark_eV": -0.3}, "La 4f": {"electrons_per_atom": 0.2, "centre_eV": -1.3, "lower_mark_eV": -3.3, "upper_mark_eV": -0.2}, "Ni 3d": {"electrons_per_atom": 8.9, "centre_eV": -1.94, "lower_mark_eV": -2.6, "upper_mark_eV": -1.2}, "Zn 3d": {"electrons_per_atom": 9.9, "centre_eV": -7.18, "lower_mark_eV": -7.3, "upper_mark_eV": -7.0}}, "states_at_the_fermi_level_per_eV_per_atom": 0.72, "mean_states_per_eV_per_atom_in_ranges_from_the_fermi_level": {"−1.5 to 0 eV": 0.81, "−0.3 to 0 eV": 0.72, "0 to 0.3 eV": 0.75, "0 to 1.5 eV": 0.82}, "shares_at_the_fermi_level_percent": {"La 5d": 59, "Ni 3d": 9, "La 4f": 7, "the rest": 24}, "states_at_the_fermi_level_per_eV_per_atom_of_its_element": {"La 5d": 0.96, "La 4f": 0.12, "Ni 3d": 0.29, "Zn 3d": 0.01}}, "ground_state": {"method": "r²SCAN", "program": "our DFT code", "energy_above_hull_meV_per_atom": 2, "magnetic_order": "none"}, "notes_on_the_results": {"notes": ["Within 1.5 eV of the Fermi level the density of states, per eV and atom and averaged over about 0.1 eV, is highest (1.43) at the lower end of that range. Within 1.5 eV of the Fermi level it is lowest (0.47) at −1.05 eV."]}, "run_times": {"this_property": ["Our DFT code, r²SCAN single point with density of states (9 atoms, 225 k-points, 1,530-point k-mesh for the density of states): 48 s on 16 vCPUs (AMD EPYC)."]}}